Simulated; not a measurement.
{"formula": "Sc3Ir4In", "space_group": "R-3m", "property": "optical response and colour of a metal", "method": {"name": "r²SCAN", "program": "dft", "known_error": "In our tests on 21 metals, its reflectance near 633 nm missed the measured one by 4 percentage points in the median, but by 19 to 28 in copper, TiN and AuAl₂, and in an earlier test by 38 in VN."}, "notes": ["The spectrum is that of independent particles, without local fields or spin–orbit coupling. The free electrons' damping isn't calculated, but taken as 0.1 eV. The transitions between bands are smeared by 0.1 eV, and their lifetimes, which would smooth peaks and dips, are left out.", "A reflectance is a flat surface's at normal incidence, and the colour is that of its mirror reflection in daylight. They and ε are means over polarisations. The film is free-standing and has that mean ε, and the sunlight is AM1.5G. The sphere is far smaller than the wavelength, and a value for a range is a mean over photon energy. The dip is the lowest clear local minimum from 390 to 750 nm, and its place is only rough."], "caution": "Some of these results are doubtful; see the notes after them.", "values": {"unscreened_plasma_energy_of_free_electrons_eV": null, "polarisation_of_plasmon_and_onset": "none, as they are those of the mean ε", "lowest_plasmon_eV": null, "interband_onset_eV": null, "reflectance_percent": {"450 nm": 37, "550 nm": 49, "633 nm": 57, "650 nm": 58}, "permittivity_at_633_nm": {"ε1": -5.1, "ε2": 16}, "dip_in_reflectance": {"wavelength_nm": 400, "reflectance_percent": 34}, "interband_ε2": {"0.5 eV": 119, "0.75 eV": 92, "1 eV": 68, "1.25 eV": 42, "1.5 eV": 22, "2 eV": 15, "3 eV": 8.8, "5 eV": 15}, "plasmonic_quality_−ε1/ε2_at_633_nm": 0.33, "colour_CIELAB": {"L*": 76, "a*": 4, "b*": 14, "C*": 14}, "sunlight_absorbed_by_an_opaque_piece_percent": 40, "daylight_through_a_10_nm_film_percent": 35, "width_of_hyperbolic_range_eV": 0.0, "absorption_of_a_small_sphere_in_water_um2_per_um3": {"400 to 700 nm": 19, "700 to 1350 nm": 4.5}, "mean_interband_ε2_from_800_to_2500_nm": 67}, "structure": {"cell": {"a": 4.536, "c": 22.265}, "sites": [["Sc", "3a", 0, 0, 0], ["Sc", "6c", 0, 0, 0.2481], ["Ir", "6c", 0, 0, 0.1225], ["Ir", "6c", 0, 0, 0.3733], ["In", "3b", 0, 0, 0.5]], "relaxed_in": "r²SCAN", "starting_structure": "a calculated one from the Alexandria database"}, "ground_state": {"method": "r²SCAN", "program": "dft", "energy_above_hull_meV_per_atom": 0, "magnetic_order": "none"}, "notes_on_the_results": {"notes": ["In this method it is a semimetal, whose few free carriers depend on how the Fermi level is smeared. Their plasma energy comes out about 1.1 eV, which is too rough to count as a value, and the plasmon gets none either.", "Up to 8 eV, the mean ε₂ of the transitions between bands has a local peak of 18 at 4.4 eV. It is already over 1 at 0.3 eV, the lowest energy that is looked at, so no onset is given.", "Between 0.5 and 5 eV, a small sphere of it in water absorbs with its most prominent peak at 2.68 eV, where its cross-section for each volume is 23 μm² per μm³ and ε is 1.6 + 9.6i for the polarisation that absorbs most. By 5 eV that cross-section has risen further, to 35. The sphere's plasmon needs ε₁ near −3.5 and a small ε₂.", "From 4.57 eV to 4.69 eV, ε₁ is negative for one polarisation and positive for another, and that is the widest of several such stretches. But to count as hyperbolic it has to be larger in size than ε₂ in both, and no such range is 0.05 eV wide. Within that stretch it comes nearest at 4.61 eV, where ε is −0.62 + 17i across c and 0.72 + 17i along c.", "The remaining notes are on the crystal's structure and ground state.", "The ground state's bands, in r²SCAN, touch or overlap only slightly, and that functional can close a real gap."]}, "run_times": {"this_property": ["r²SCAN single point with independent-particle optics (8 atoms, 500 k-points, 75 empty bands): 22 min on 16 vCPUs (AMD EPYC)."]}}